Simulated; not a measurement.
{"formula": "C10H16N8O3", "space_group": "I4_1", "property": "effective masses", "method": {"name": "r²SCAN+rVV10 without spin–orbit coupling or phonons, as the bare bands' conductivity masses, averaged over each edge's carriers at 300 K", "program": "The DFT code and BoltzTraP2 26.3.1"}, "notes": ["A carrier's mass is the harmonic mean over directions.", "The distance to the next band is the least at one k-point, among the states within 0.1 eV of the edge.", "A density-of-states mass gives the effective density of states at 300 K, and can lie under the conductivity mass where a band isn't parabolic.", "Coordinates of k are in the reciprocal axes of the conventional cell.", "The remaining notes are on the crystal's structure and ground state.", "In a crystal of molecules, the gap in r²SCAN+rVV10 was typically 35 to 45% narrower than by G₀W₀ in our tests."], "structure": {"cell": {"a": 9.565, "c": 13.747}, "sites": [["C", "8b", 0.002, 0.2151, -0.0064], ["C", "8b", 0.0286, 0.0696, 0.7437], ["C", "8b", 0.051, 0.2928, 0.7533], ["C", "8b", 0.0614, 0.804, 0.0945], ["C", "8b", 0.1837, 0.2401, 0.75], ["H", "8b", 0.0061, 0.9197, 0.3609], ["H", "8b", 0.0196, 0.4004, 0.7593], ["H", "8b", 0.0403, 0.6763, 0.481], ["H", "8b", 0.061, 0.1219, 0.9731], ["H", "8b", 0.0796, 0.7693, 0.9396], ["H", "8b", 0.0758, 0.7143, 0.2824], ["H", "8b", 0.1707, 0.7865, 0.4607], ["H", "8b", 0.212, 0.2856, 0.4998], ["O", "4a", 0, 0, 0.3171], ["O", "8b", 0.009, 0.7485, 0.1669], ["N", "8b", 0.0453, 0.8125, 0.749], ["N", "8b", 0.0801, 0.7467, 0.4323], ["N", "8b", 0.0981, 0.3311, -0.0068], ["N", "8b", 0.1131, 0.6734, 0.3463]], "relaxed_in": "r²SCAN+rVV10", "starting_structure": "a measured one from the Crystallography Open Database"}, "values": {"electron_mass_mₑ": 22, "electron_masses_by_direction_mₑ": {"in the ab plane": 23, "along c": 21}, "electron_density_of_states_mass_mₑ": 12, "effective_density_of_conduction_states_at_300_K_per_cm3": 1.1e+21, "conduction_bottom_at": "Γ", "distance_to_the_next_conduction_band_eV": 0.0, "hole_mass_mₑ": 12, "hole_masses_by_direction_mₑ": {"in the ab plane": 11, "along c": 15}, "hole_density_of_states_mass_mₑ": 6.5, "effective_density_of_valence_states_at_300_K_per_cm3": 4.1e+20, "valence_top_at": "zone-boundary point k = (0, 0, 1)", "distance_to_the_next_valence_band_eV": 0.0}, "ground_state": {"method": "r²SCAN+rVV10", "program": "dft", "energy_above_hull_meV_per_atom": 204, "magnetic_order": "none"}, "notes_on_the_results": {"notes": ["The remaining notes are on the crystal's structure and ground state.", "Its volume ends 7% smaller than in the measured structure from which it began. The calculation leaves out thermal and zero-point expansion."], "on_the_method": {"known_error": "We have no test on crystals of molecules or on bands as narrow as its electrons' and holes', whose masses depend strongly on the functional, and whose real carriers often hop as small polarons."}}, "run_times": {"this_property": ["r²SCAN+rVV10 single point with band energies, 4 runs (74 atoms, 16 k-points): from 16 s (bands at 20 k-points) to 5.8 min (bands at 320 k-points) on 16 vCPUs (Intel Xeon), summing to 13 min.", "BoltzTraP2, band interpolation and Boltzmann transport (74 atoms, 4 bands, 45 irreducible k-points): 2 s on 4 vCPUs (Intel Xeon).", "Together these used 3.4 vCPU-hours."]}}